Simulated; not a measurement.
{"formula": "CoPS3", "space_group": "C2/m", "property": "sound speeds, the Debye temperature, and rough estimates of the thermal conductivity", "method": {"name": "Christoffel's equation for sound, starting from the crystal as relaxed in revPBE+D3", "program": "dft", "run_in": "revPBE+D3", "by_quantity": ["Debye temperature, longitudinal speed of sound, transverse speed of sound: revPBE+D3, from the elastic constants"], "in_general": "The elastic constants, from strained cells in the ground state's own method, give the speeds and the Debye temperature. Cahill's model gives the conductivity of a glass, and Slack's formula a rough one for the crystal, with no scattering calculated and the anharmonicity guessed from Poisson's ratio. In our test on 51 measured crystals, with r²SCAN's elastic constants, Slack's was typically off by a factor of 2.6, either way. The ground state's own program gives the stresses. Our own scripts fit the elastic constants to them, and apply the published formulas.", "caveats": ["The ground state's runs didn't search the filling of the open d or f shell, so a state of lower energy, perhaps with a gap, may have been missed."]}, "values": {"longitudinal_sound_speed_of_a_polycrystal_in_km/s": 5.13, "shear_sound_speed_of_a_polycrystal_in_km/s": 2.94, "Debye_mean_of_the_sound_speeds_in_km/s": 3.02, "highest_sound_speed_in_any_direction_in_km/s": 6.81, "lowest_sound_speed_in_any_direction_in_km/s": 1.85, "acoustic_impedance_of_a_polycrystal_in_MRayl": 19.6, "Debye_temperature_from_the_elastic_constants_in_K": 356, "least_lattice_thermal_conductivity_at_300_K_by_Cahill's_model_in_W/(m_K)": 0.86, "lattice_thermal_conductivity_at_300_K_by_Slack's_formula_in_W/(m_K)": null}, "structure": {"cell": {"a": 5.695, "b": 9.85, "c": 6.063, "beta": 108.32}, "sites": [["Co", "4g", 0, 0.1676, 0], ["P", "4i", 0.4351, 0, 0.8109], ["S", "4i", 0.2234, 0, 0.245], ["S", "8j", 0.2373, 0.18, 0.7551]], "relaxed_in": "revPBE+D3", "starting_structure": "a calculated one from the Materials Project"}, "notes_on_the_results": {"notes": ["Sound, from the elastic constants by the DFT code's revPBE+D3: in a polycrystal 5.13 km/s lengthwise and 2.94 in shear, from a bulk modulus of 56.6 GPa, a shear modulus of 33.0 GPa and a density of 3.83 g/cm³. Its acoustic impedance is 19.6 MRayl.", "The three waves' speeds in km/s are 6.81, 3.99 and 2.28 along a; 6.77, 4.02 and 1.85 along b; 3.93, 2.65 and 2.40 along c. Over all directions they range from 1.85 to 6.81.", "Debye temperature: 356 K, from a mean speed of 3.02 km/s, which is over the single crystal's directions and weights the slowest waves most.", "Cahill's model gives 0.86 W/(m K) at 300 K for the conductivity that its lattice would have as a glass, which is roughly the least that it could have.", "In revPBE+D3 it is a metal, whose electrons carry and scatter heat, so Slack's estimate is left out."]}, "run_times": {"this_calculation": ["revPBE+D3 relaxation in a fixed cell for the elastic constants, 9 runs (20 atoms, 490 k-points, spin-polarised): from 2.5 min (6 steps) to 18 min (7 steps) on 16 vCPUs, summing to 69 min."]}}